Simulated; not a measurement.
{"formula": "C6H20N6O8Pt", "space_group": "P-1", "property": "relaxed structure and formation energy", "method": {"name": "r²SCAN+rVV10", "program": "dft", "known_error": "On molecular and organic crystals with hydrogen in our tests, none with a Hubbard U, it put 14 formation energies 0.1 eV per atom below their measured enthalpies, and made volumes 5% too small, on average. Its competing phases and elements may have used any of our builds. Put on one zero, their energies agreed within 0.13 meV per atom in nine of ten, but about one magnetic run in fifty ended in another state."}, "notes": ["The values with spin–orbit coupling rest on a further run, with no atom moved. All the others leave it out.", "The hull is built from a list of measured and predicted phases of these elements, in the same method. Most of those were relaxed by a learned potential and then loosely by DFT, which in a few left the potential's cell as it was.", "In our tests the cohesive energies of 22 transition metals missed by 0.4 eV per atom on average, and a compound carries its elements' errors in proportion.", "The formation energy leaves out zero-point energy, which matters with so much hydrogen, and in our tests those of compounds rich in N–H bonds lay 0.06 to 0.19 eV per atom below their measured enthalpies.", "The cohesive energy is relative to free atoms, and not to free molecules.", "An organic compound can lie far above the hull and still keep, since its bonds change only over high barriers.", "The groups are judged by their atoms' distances, and leave out bonds to metals.", "A label such as C1 counts that element's sites, in the structure's order.", "The formation energy is relative to fcc Pt, graphite, O₂ molecules, N₂ molecules and H₂ molecules.", "In a crystal of molecules, the gap in r²SCAN+rVV10 was typically 35 to 45% narrower than by G₀W₀ in our tests."], "values": {"formation_energy_eV_per_atom": -0.334, "energy_above_hull_meV_per_atom": 391, "cohesive_energy_eV_per_atom": 4.01, "band_gap_eV": 3.57, "gap_is_direct": true, "least_direct_gap_eV": 3.57, "density_g_per_cm3": 2.26, "volume_Å3_per_atom": 8.96, "magnetic_order": "none", "formation_energy_with_spin_orbit_eV_per_atom": -0.332, "band_gap_with_spin_orbit_eV": 3.47, "least_direct_gap_with_spin_orbit_eV": 3.47, "covalent_groups_of_non_metals_per_formula_unit": {"C3H7NO": 2, "NO3": 2, "NH3": 2}, "dimensions_of_bonding": 0, "is_polar": false, "nearest_neighbours_Å": {"O–H": 1.0, "N–H": 1.02, "C–H": 1.09, "O–N": 1.24, "C–N": 1.29, "Pt–N": 2.01}, "neighbours": {"Pt": "4 N (2 at 2.01 and 2 at 2.04 Å) [PtN₄ square]", "C1": "1 N at 1.29 Å and 2 C at 1.48 Å", "C2 and C3": "3 H at 1.09 to 1.10 Å and 1 C at 1.48 Å", "O1, O3 and O4": "1 N at 1.24 to 1.27 Å", "O2": "1 H at 1.00 Å and 1 N at 1.39 Å", "N1": "1 C at 1.29 Å, 1 O at 1.39 Å (C–N–O 114°) and 1 Pt at 2.01 Å", "N2": "3 H (2 at 1.02 and 1 at 1.03 Å) and 1 Pt at 2.04 Å", "N3": "3 O (1 at 1.24, 1 at 1.25 and 1 at 1.27 Å)", "H1, H3, H4, H5, H7 and H10": "1 C at 1.09 to 1.10 Å", "H2 and H6": "1 N at 1.02 to 1.03 Å, facing 1 O at 1.92 to 1.93 Å (N–H···O 162 to 164°)", "H8": "1 N at 1.02 Å, facing 1 O at 2.03 Å (N–H···O 173°)", "H9": "1 O at 1.00 Å, facing 1 O at 1.68 Å (O–H···O 166°)"}, "lowest_mixture_of_other_formulas": [{"formula": "NH4CH2O2N", "space_group": "Ibam", "share_of_atoms": 0.671, "formation_energy_eV_per_atom": -0.731, "structure_is_from": "the Materials Project"}, {"formula": "NH4HCO3", "space_group": "Pccn", "share_of_atoms": 0.244, "formation_energy_eV_per_atom": -0.965, "structure_is_from": "the Materials Project"}, {"formula": "C", "share_of_atoms": 0.061}, {"formula": "Pt", "share_of_atoms": 0.024}], "energy_above_that_mixture_meV_per_atom": 391}, "measured": ["Measured at 100 K: a = 6.371 Å, b = 7.606 Å, c = 8.428 Å, α = 91.57°, β = 105.33° and γ = 101.66° (Inorganic Chemistry, 2010; COD 4315807). The relaxed volume is 4.5% smaller. In the measured cell, the relaxed fractional coordinates put every atom but H within 0.09 Å of its measured place, and every H within 0.23 Å. A measured place of H is often rough, above all where it was found with X-rays, which hardly see H and put it too near the atom that it is bonded to.", "Measured: volume 9.38 Å³/atom (100 K, diffraction)."], "structure": {"cell": {"a": 6.367, "b": 7.45, "c": 8.272, "alpha": 90.6, "beta": 106.67, "gamma": 101.63}, "sites": [["Pt", "1a", 0, 0, 0], ["C", "2i", 0.0133, 0.8112, 0.6842], ["C", "2i", 0.0883, 0.2608, 0.4951], ["C", "2i", 0.228, 0.7664, 0.7829], ["O", "2i", 0.1768, 0.5975, 0.2372], ["O", "2i", 0.2864, 0.0608, 0.348], ["O", "2i", 0.4516, 0.8148, 0.2154], ["O", "2i", 0.4761, 0.5296, 0.2003], ["N", "2i", 0.0849, 0.0911, 0.2439], ["N", "2i", 0.1915, 0.236, 0.9507], ["N", "2i", 0.3668, 0.6456, 0.2179], ["H", "2i", 0.0361, 0.6958, 0.4555], ["H", "2i", 0.0842, 0.3075, 0.8756], ["H", "2i", 0.1634, 0.1597, 0.5726], ["H", "2i", 0.2042, 0.6177, 0.7907], ["H", "2i", 0.2246, 0.3797, 0.5029], ["H", "2i", 0.284, 0.3205, 0.0564], ["H", "2i", 0.2904, 0.834, 0.9103], ["H", "2i", 0.3007, 0.2125, 0.887], ["H", "2i", 0.3249, 0.9617, 0.2876], ["H", "2i", 0.3531, 0.805, 0.7154]], "relaxed_in": "r²SCAN+rVV10", "before_relaxation": {"source": "a measured one from the Crystallography Open Database", "space_group": "P-1", "cell": {"a": 6.371, "b": 7.606, "c": 8.428, "alpha": 91.57, "beta": 105.33, "gamma": 101.66}, "sites": [["Pt", "1a", 0, 0, 0], ["C", "2i", 0.0072, 0.8126, 0.6855], ["C", "2i", 0.0936, 0.2577, 0.4903], ["C", "2i", 0.2194, 0.7652, 0.7781], ["O", "2i", 0.1757, 0.5979, 0.2344], ["O", "2i", 0.2848, 0.0565, 0.3386], ["O", "2i", 0.4494, 0.8093, 0.2078], ["O", "2i", 0.475, 0.5292, 0.199], ["N", "2i", 0.0859, 0.0894, 0.2394], ["N", "2i", 0.1833, 0.2356, 0.9518], ["N", "2i", 0.3657, 0.6437, 0.2143], ["H", "2i", 0.0234, 0.7197, 0.4613], ["H", "2i", 0.0928, 0.2921, 0.8783], ["H", "2i", 0.1674, 0.1689, 0.5511], ["H", "2i", 0.1953, 0.6344, 0.7843], ["H", "2i", 0.2033, 0.3704, 0.4971], ["H", "2i", 0.2468, 0.3082, 0.0472], ["H", "2i", 0.2684, 0.8256, 0.89], ["H", "2i", 0.292, 0.2112, 0.9086], ["H", "2i", 0.3187, 0.9704, 0.2937], ["H", "2i", 0.3341, 0.8043, 0.7209]]}}, "notes_on_the_results": {"notes": ["DFT reaches this structure both by itself and after a learned potential has taken the relaxation's first steps. No distortion of lower symmetry was looked for, except any that an order of spins or orbitals brings, so the crystal may be unstable against one.", "The strongest bonds, judged by their lengths, form separate PtC₆O₂N₄H₂₀ and NO₃ groups, and the shortest contact between those is O–H at 1.68 Å. Between atoms other than H it is O–O at 2.66 Å.", "No moments survive from a start with parallel spins.", "The band gap is direct, at Γ. The valence bands are as high at the zone-boundary point k = (0, 0.5, 0), to within 0.01 eV. Here k is in the reciprocal axes of the conventional cell."]}, "run_times": {"relaxation_and_ground_state": ["The learned potential PET-MAD, first guess at the structure, which DFT may not use (41 atoms): 25 s on 4 vCPUs (Intel Xeon).", "r²SCAN+rVV10 single point, 3 runs (41 atoms): from 6 s (18 k-points) to 11 s (32 k-points, spin-polarised) on 16 vCPUs (AMD EPYC), summing to 27 s.", "r²SCAN+rVV10 relaxation, 4 runs (41 atoms): from 13 s (18 k-points, 8 steps) to 31 s (24 k-points, 16 steps) on 16 vCPUs (AMD EPYC), summing to 75 s.", "r²SCAN+rVV10 single point with band energies, 2 runs (41 atoms, 32 k-points): 8 s (bands at 14 k-points) and 16 s (bands at 116 k-points) on 16 vCPUs (AMD EPYC).", "r²SCAN+rVV10+SOC single point with band energies (41 atoms, 18 k-points, bands at 12 k-points): 15 s on 16 vCPUs (AMD EPYC).", "Together these used 39 vCPU-minutes."]}}